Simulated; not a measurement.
{"formula": "LaPtSbO6", "space_group": "P312", "property": "Seebeck coefficient against doping and temperature", "of": {"carriers": "holes"}, "method": {"name": "Boltzmann equation at a constant relaxation time, on HSE06's bands with spin–orbit coupling, as our own script fitted them to its levels and r²SCAN's", "program": "The DFT code and BoltzTraP2 26.3.1", "known_error": "In our only tests with gaps over 1 eV in r²SCAN, on three oxides and TiCoSb, whose gaps reach 2.2 eV, it fell short of all 14 measured coefficients, typically by a third."}, "notes": ["BoltzTraP2 interpolated the bands from 76 k-points that symmetry leaves distinct, and misses further points near the edges by about 2 meV.", "Each mass is that of one parabolic band with as many holes and the same conductivity or Seebeck coefficient.", "The values without an axis are for grains of all orientations side by side.", "While one sign of carrier conducts, the coefficient depends on how the relaxation time changes with energy, and not on its length. The second set of values has scattering in proportion to the density of states, which in doped crystals missed measurements by more, nearly always falling short, and sometimes had the wrong sign.", "Doping only moves the Fermi level in the static crystal's bands, which is crude at 10²¹ per cm³. Phonon drag and polarons are left out, and whether the crystal can be so doped or so heated isn't calculated.", "The remaining notes are on the crystal's structure and ground state.", "In our tests on compounds of Rh, Ir, Pd, Pt or Au with oxygen or a halogen, the gap in r²SCAN was typically 30 to 50% narrower than HSE06's, which may itself be too wide."], "caution": "Some of these results are doubtful; see the notes after them.", "values": {"net_doping_per_cm3": [1e+18, 1e+19, 1e+20, 1e+21], "seebeck_coefficient_microvolt_per_K": {"300 K": [804, 606, 408, 210], "600 K": [842, 644, 445, 245], "900 K": [856, 657, 459, 258]}, "seebeck_coefficient_with_scattering_by_density_of_states_microvolt_per_K": {"300 K": [779, 581, 384, 200], "600 K": [875, 677, 479, 284], "900 K": [902, 704, 505, 307]}, "seebeck_coefficient_by_axis_microvolt_per_K": {"a": {"300 K": [822, 624, 425, 226], "600 K": [853, 655, 456, 255], "900 K": [862, 664, 465, 264]}, "c": {"300 K": [758, 560, 361, 160], "600 K": [795, 597, 398, 196], "900 K": [820, 621, 423, 222]}}, "conductivity_over_relaxation_time_1e18_per_ohm_m_s": {"300 K": [0.0034, 0.034, 0.34, 3.3], "600 K": [0.0027, 0.027, 0.27, 2.6], "900 K": [0.0023, 0.023, 0.23, 2.2]}, "conductivity_over_relaxation_time_by_axis_1e18_per_ohm_m_s": {"a": {"300 K": [0.0037, 0.037, 0.37, 3.7], "600 K": [0.0033, 0.033, 0.33, 3.2], "900 K": [0.0029, 0.029, 0.29, 2.8]}, "c": {"300 K": [0.0028, 0.028, 0.28, 2.4], "600 K": [0.0015, 0.015, 0.15, 1.4], "900 K": [0.0011, 0.011, 0.1, 0.96]}}, "fermi_level_below_the_valence_band_top_eV": {"300 K": [-0.18, -0.12, -0.06, 0.0], "600 K": [-0.41, -0.3, -0.18, -0.05], "900 K": [-0.66, -0.48, -0.3, -0.11]}, "conductivity_mass_in_electron_masses": {"300 K": [8.3, 8.3, 8.3, 8.6], "600 K": [10, 10, 10, 11], "900 K": [12, 12, 12, 13]}, "seebeck_mass_in_electron_masses": {"300 K": [11, 11, 11, 10], "600 K": [7.4, 7.4, 7.4, 7.0], "900 K": [5.5, 5.5, 5.5, 5.2]}, "highest_power_factor_over_relaxation_time_1e10_W_per_m_K2_s": {"300 K": 14, "600 K": 16, "900 K": 15}, "doping_at_that_power_factor_per_cm3": {"300 K": 1e+21, "600 K": 1e+21, "900 K": 1e+21}, "seebeck_coefficient_at_that_power_factor_microvolt_per_K": {"300 K": 210, "600 K": 245, "900 K": 258}, "gap_of_these_bands_eV": 4.06}, "structure": {"cell": {"a": 5.274, "c": 5.214}, "sites": [["La", "1a", 0, 0, 0], ["Pt", "1d", "1/3", "2/3", 0.5], ["Sb", "1f", "2/3", "1/3", 0.5], ["O", "6l", 0.3657, 0.0026, 0.2899]], "relaxed_in": "r²SCAN", "starting_structure": "a calculated one, made by putting other elements into a structure from the Materials Project or the Crystallography Open Database and relaxing it with the learned potential PET-OMat"}, "ground_state": {"method": "r²SCAN", "program": "dft", "energy_above_hull_meV_per_atom": 0, "magnetic_order": "none"}, "notes_on_the_results": {"notes": ["The holes are so heavy that they may hop rather than move in bands, which the calculation assumes.", "The bands are r²SCAN's, corrected by a fit to HSE06's own levels at 43 k-points. Near the edges the fit misses a point that is left out of it by about 2 meV, on average.", "The bands have a gap of 4.06 eV, against a gap of 2.71 eV in r²SCAN with spin–orbit coupling. HSE06 places f bands only roughly, so these results would be unreliable if the narrow f bands of La lay near a band edge, which this calculation doesn't tell.", "Within 0.3 eV of their top, the valence bands have maxima at a point near k = (0.64, −0.29, 0.49) (2 valleys, in one spin–orbit branch), at M (one valley, in one spin–orbit branch, 0.02 eV lower), at M (3 valleys, in one spin–orbit branch, 0.03 eV lower) and at L (3 valleys, in one spin–orbit branch, 0.03 eV lower). Here k is in the reciprocal axes of the conventional cell. Valleys with a barrier of under 15 meV between them count as one. Where the coupling parts the spins, a valley that is named for a point may lie beside it.", "The highest power factor is sought among the dopings of 10¹⁷ to 10²¹ per cm³ that give the coefficient the carriers' own sign, and leave the Fermi level within 0.5 eV of the gap. At 300, 600 and 900 K it is still rising at one of those limits."]}, "run_times": {"this_property": ["r²SCAN+SOC single point with band energies, 2 runs (9 atoms, 81 k-points): 11 s (bands at 44 k-points) and 24 s (bands at 61 k-points) on 16 vCPUs (Intel Xeon).", "r²SCAN+SOC single point with band energies, 2 runs (9 atoms, 81 k-points): 25 s (bands at 13 k-points) and 29 s (bands at 11 k-points) on 4 vCPUs (Intel Xeon).", "Gaussian-process model of a hybrid's correction to the bands, 3 runs: 1 s each on 4 vCPUs (AMD EPYC), summing to 3 s.", "HSE06+SOC single point with band energies, 2 runs (9 atoms, 4×4×4 k-mesh, light settings): 4.1 min (bands at 12 k-points) and 4.1 min (bands at 18 k-points) on 16 vCPUs (Intel Xeon).", "BoltzTraP2, band interpolation and Boltzmann transport (9 atoms, 12 bands, 76 irreducible k-points): 7 s on 4 vCPUs (AMD EPYC).", "BoltzTraP2, band interpolation and search for valleys (9 atoms, 12 bands, 76 irreducible k-points): 3 s on 4 vCPUs (AMD EPYC).", "Together these used 2.4 vCPU-hours."]}}